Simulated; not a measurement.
{"formula": "AcMoO4Br", "space_group": "C2/m", "property": "orbital make-up of the electronic states", "method": {"name": "r²SCAN, with Löwdin's projections of the states", "program": "our DFT code", "known_error": "In our tests on 61 crystals, our DFT code and VASP agreed within 0.05 eV on a centre and 1 point on a share nine times in ten, but another choice of orbitals often changes a share by 10 to 60% of itself, and typically moves a centre by 0.1 eV, or by 0.3 for an early metal's d and 0.7 for a metal's p."}, "notes": ["Our DFT code projects the states on free atoms' orbitals, made orthogonal by Löwdin's method, and our own script averages over energy, so counts and shares are approximate.", "A shell's centre is the mean energy of the middle 80% of its filled states, over all its element's atoms, and its marks are the means around their 10% and 90% points. Its count includes its share of the bonds, so a formally empty shell has one too.", "What a shell has below the lowest energy that is counted, as in the 2s bands of N, O and F, is left out, so its count can be short.", "Energies are from the valence-band top, and states are counted down to −12 eV. A shell may have gaps between its marks, so its centre is a mean and needn't be a level. Weight in a distant band can pull a mark far out, and the centre too.", "The shares of the highest filled and the lowest empty state are means over any states that are degenerate with them. Those within 0.3 eV can differ, since a flatter band nearby can outweigh that state.", "The rest of the states lies in shells that aren't named, such as most elements' outer s, or in no orbital, as between the atoms. Most metals' empty p shells aren't projected on, so their neighbours' counts and shares take in part of that weight.", "The d shell of Ac is wide enough to take in part of the neighbours' states, so its weight in the filled states can be too high.", "The f shell of Ac is empty in the free atom, so its count is mixed in from other states, and its weight in the filled states depends much on the projection.", "These states are calculated without spin–orbit coupling, which would split Br 4p.", "The remaining notes are on the crystal's structure and ground state.", "The crystal lies 34 meV per atom above another structure of this formula, one built by analogy with a form of LaMoO₄Br, in space group Pc.", "The gap in r²SCAN is typically 20 to 30% too narrow, by our tests."], "structure": {"cell": {"a": 11.031, "b": 7.738, "c": 7.294, "beta": 105.18}, "sites": [["Ac", "4i", 0.2324, 0, 0.1358], ["Mo", "4i", 0.3656, 0, 0.7411], ["O", "4i", 0.2983, 0, 0.4955], ["O", "4i", 0.4708, 0, 0.2136], ["O", "8j", 0.186, 0.3214, 0.1434], ["Br", "4i", 0.022, 0, 0.7528]], "relaxed_in": "r²SCAN", "starting_structure": "a calculated one from the Alexandria database"}, "values": {"filled_shells": {"Ac 6d": {"electrons_per_atom": 1.0, "centre_eV": -3.35, "lower_mark_eV": -5.4, "upper_mark_eV": -1.0}, "Ac 5f": {"electrons_per_atom": 0.4, "centre_eV": -2.71, "lower_mark_eV": -5.1, "upper_mark_eV": -0.8}, "Mo 4d": {"electrons_per_atom": 3.4, "centre_eV": -5.05, "lower_mark_eV": -5.6, "upper_mark_eV": -4.4}, "O 2p": {"electrons_per_atom": 4.7, "centre_eV": -3.37, "lower_mark_eV": -5.3, "upper_mark_eV": -2.0}, "Br 4p": {"electrons_per_atom": 5.4, "centre_eV": -0.99, "lower_mark_eV": -1.9, "upper_mark_eV": -0.4}}, "shares_within_0.3_eV_of_the_valence_band_top_percent": {"Br 4p": 91, "Ac 6d": 3, "Ac 5f": 2, "O 2p": 1, "the rest": 2}, "shares_within_0.3_eV_of_the_conduction_band_bottom_percent": {"Mo 4d": 54, "O 2p": 29, "Ac 6d": 9, "Ac 5f": 2, "Br 4p": 1, "the rest": 5}, "shares_of_the_highest_filled_state_percent": {"Br 4p": 93, "Ac 6d": 3, "Ac 5f": 2, "O 2p": 1, "the rest": 2}, "shares_of_the_lowest_empty_state_percent": {"Mo 4d": 51, "O 2p": 24, "Ac 6d": 19, "Br 4p": 3, "Ac 5f": 1, "the rest": 3}}, "ground_state": {"method": "r²SCAN", "program": "our DFT code", "energy_above_hull_meV_per_atom": 34, "magnetic_order": "none"}, "run_times": {"this_property": ["Our DFT code, r²SCAN single point with density of states (14 atoms, 4×4×4 k-mesh, 648-point k-mesh for the density of states): 42 s on 16 vCPUs (Intel Xeon)."]}}